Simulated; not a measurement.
{"formula": "Rb2PbW3O12", "space_group": "R-3m", "property": "electric field gradients and quadrupole couplings", "method": {"name": "r²SCAN", "program": "dft", "known_error": "In our tests on 74 crystals, 83 quadrupole couplings of various elements lay typically 10% from the measured ones, and within 25% four times in five, though small ones can be far off."}, "notes": ["The gradients are for atoms at rest. Vzz is the tensor's principal value of largest size. A coupling is the size of eQVzz/h, for the isotope's tabulated quadrupole moment Q (Stone, IAEA, INDC(NDS)-0833, 2021). A site's number counts its element's sites in the structure's order.", "Spin–orbit coupling is left out, which can move the gradients at and beside Pb and W. In our tests it moved some heavy elements' by next to nothing, and Bi's in Bi₂Se₃ by over half.", "We haven't compared a gradient at Pb and W with measurement, so the known error doesn't cover it.", "The remaining notes are on the crystal's structure and ground state.", "The gap in r²SCAN is typically 20 to 30% too narrow, by our tests.", "With spin–orbit coupling a gap in r²SCAN is usually too narrow, so it needn't be nearer the real one than the gap without."], "structure": {"cell": {"a": 7.341, "c": 18.262}, "sites": [["Rb", "6c", 0, 0, 0.3704], ["Pb", "3a", 0, 0, 0], ["W", "9d", 0.5, 0, 0.5], ["O", "18h", 0.1219, 0.8781, 0.1804], ["O", "18h", 0.1412, 0.8588, 0.9349]], "relaxed_in": "r²SCAN", "starting_structure": "a calculated one from the Alexandria database"}, "values": {"sites": {"Rb": {"Vzz_1e21_V_per_m2": 0.2, "asymmetry": 0.0, "Vzz_axis": "along c", "isotope": "87Rb", "quadrupole_coupling_size_MHz": 0.651, "highest_NQR_line_MHz": 0.326}, "Pb": {"Vzz_1e21_V_per_m2": 0.51, "asymmetry": 0.0}, "W": {"Vzz_1e21_V_per_m2": -22.0, "asymmetry": 0.39}, "O1": {"Vzz_1e21_V_per_m2": -3.52, "asymmetry": 0.75, "isotope": "17O", "quadrupole_coupling_size_MHz": 2.18, "highest_NQR_line_MHz": 0.601}, "O2": {"Vzz_1e21_V_per_m2": 6.76, "asymmetry": 0.06, "isotope": "17O", "quadrupole_coupling_size_MHz": 4.18, "highest_NQR_line_MHz": 1.25}}}, "ground_state": {"method": "r²SCAN", "program": "dft", "energy_above_hull_meV_per_atom": 36, "magnetic_order": "none"}, "run_times": {"this_property": ["r²SCAN single point with electric field gradients (18 atoms, 5×5×5 k-mesh): 21 s on 4 vCPUs (Intel Xeon)."]}}